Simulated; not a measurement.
{"formula": "NdAu2Ge2", "space_group": "I4/mmm", "property": "Mössbauer parameters", "of": {"nucleus": "197Au"}, "method": {"name": "r²SCAN", "program": "our DFT code", "known_error": "Those of linear gold(I) were 11 to 38% too small, and those of square-planar gold(III) up to 1.9 mm/s off, most of all where the measured one is near zero."}, "notes": ["Spin–orbit coupling is left out, which can move the gradients at and beside Au. In our tests it moved some heavy elements' by next to nothing, and Bi's in Bi₂Se₃ by over half.", "The remaining notes are on the crystal's structure and ground state.", "Nd is calculated as trivalent, with its 4f electrons held in the core, so their moment and levels are left out. Its PAW file is pslibrary's, regenerated with an added f projector that was set by agreement with VASP.", "The ground state's values with spin–orbit coupling are our DFT code's without it, plus the changes that VASP finds in r²SCAN, since our DFT code can't add it with our PAW files that hold 4f electrons in the core."], "values": {"sites": {"Au": {"isomer_shift_mm_per_s": null, "quadrupole_splitting_mm_per_s": -0.96, "Vzz_1e21_V_per_m2": -9.03, "asymmetry": 0, "Vzz_axis": "along c"}}}, "structure": {"cell": {"a": 4.401, "c": 10.515}, "sites": [["Nd", "2a", 0, 0, 0], ["Au", "4d", 0, 0.5, 0.25], ["Ge", "4e", 0, 0, 0.3841]], "relaxed_in": "r²SCAN", "starting_structure": "a calculated one from the Materials Project"}, "ground_state": {"method": "r²SCAN", "program": "our DFT code", "energy_above_hull_meV_per_atom": 10, "magnetic_order_without_4f_moments": "none"}, "notes_on_the_results": {"notes": ["The parameters are for atoms at rest. Velocities are for the γ ray of 77.3 keV. The splitting has the sign of eQVzz, for the ground level's tabulated quadrupole moment Q of +547 mb (Stone, IAEA, INDC(NDS)-0833, 2021).", "At Au the isomer shift comes out as +1.76 mm/s.", "By Löwdin's projections in our DFT code, Au's d orbitals hold 9.62 electrons, and dxy + dx²−y² − (dxz + dyz)/2 − dz² is +0.03, with z along the axis of Vzz. These counts move charge from anions to cations, so they compare only between sites with like neighbours, and to about 0.03 electron. A positive imbalance makes Vzz more positive, but uneven p orbitals, which aren't counted, often outweigh it.", "The isomer shift is against a source in Pt, from the density at the nucleus by a straight line that is fitted to the measured shifts of 12 sites. It misses those by nearly a fifth of their range, so the shift isn't given as a value. Any hyperfine field from the 4f moments of Nd is left out."]}, "run_times": {"this_property": ["Our DFT code, r²SCAN single point with electric field gradients (5 atoms, 4,000 k-points): 86 s on 4 vCPUs (Intel Xeon).", "Our DFT code, r²SCAN single point with electric field gradients on a coarser k-mesh as a check (5 atoms, 1,944 k-points): 16 s on 4 vCPUs (Intel Xeon).", "Our DFT code, r²SCAN single point (5 atoms, 864 k-points): 12 s on 4 vCPUs (AMD EPYC).", "Together these used 7.6 vCPU-minutes."]}}